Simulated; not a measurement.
{"formula": "MgZrNiPt", "space_group": "F-43m", "property": "orbital make-up of the electronic states", "method": {"name": "r²SCAN, with Löwdin's projections of the states", "program": "our DFT code", "known_error": "In our tests on 61 crystals, our DFT code and VASP agreed within 0.05 eV on a centre and 1 point on a share nine times in ten, but another choice of orbitals often changes a share by 10 to 60% of itself, and typically moves a centre by 0.1 eV, or by 0.3 for an early metal's d and 0.7 for a metal's p."}, "notes": ["Our DFT code projects the states on free atoms' orbitals, made orthogonal by Löwdin's method, and our own script averages over energy, so counts and shares are approximate.", "A shell's centre is the mean energy of the middle 80% of its filled states, over all its element's atoms, and its marks are the means around their 10% and 90% points. Its count includes its share of the bonds, so a formally empty shell has one too.", "Energies are from the Fermi level, and states are counted down to −12 eV, or −17 for Zr 4d. A shell may have gaps between its marks, so its centre is a mean and needn't be a level. Weight in a distant band can pull a mark far out, and the centre too.", "Densities of states are of both spins, and are converged to about 5%, except beside narrow peaks and in dips. Those at the Fermi level are averaged over about 0.1 eV, so beside a steep edge they take in its tail.", "The rest of the states lies in shells that aren't named, such as most elements' outer s, or in no orbital, as between the atoms. Most metals' empty p shells aren't projected on, so their neighbours' counts and shares take in part of that weight.", "These states are calculated without spin–orbit coupling, which would split Pt 5d."], "caution": "The crystal's structure or ground state is in some doubt; see the notes after the results.", "values": {"filled_shells": {"Zr 4d": {"electrons_per_atom": 3.3, "centre_eV": -2.81, "lower_mark_eV": -5.1, "upper_mark_eV": -0.4}, "Ni 3d": {"electrons_per_atom": 8.9, "centre_eV": -1.94, "lower_mark_eV": -3.0, "upper_mark_eV": -1.0}, "Pt 5d": {"electrons_per_atom": 9.0, "centre_eV": -4.03, "lower_mark_eV": -5.0, "upper_mark_eV": -2.5}}, "states_at_the_fermi_level_per_eV_per_atom": 0.45, "mean_states_per_eV_per_atom_in_ranges_from_the_fermi_level": {"−1.5 to 0 eV": 0.67, "−0.3 to 0 eV": 0.56, "0 to 0.3 eV": 0.42, "0 to 1.5 eV": 0.45}, "shares_at_the_fermi_level_percent": {"Zr 4d": 33, "Ni 3d": 23, "Pt 5d": 12, "the rest": 31}, "states_at_the_fermi_level_per_eV_per_atom_of_its_element": {"Zr 4d": 0.6, "Ni 3d": 0.42, "Pt 5d": 0.22}}, "structure": {"cell": {"a": 6.38}, "sites": [["Mg", "4a", 0, 0, 0], ["Zr", "4b", 0.5, 0.5, 0.5], ["Ni", "4c", 0.25, 0.25, 0.25], ["Pt", "4d", 0.75, 0.75, 0.75]], "relaxed_in": "r²SCAN", "starting_structure": "a calculated one from the Alexandria database"}, "ground_state": {"method": "r²SCAN", "program": "our DFT code", "energy_above_hull_meV_per_atom": 62, "magnetic_order": "antiferromagnetic"}, "notes_on_the_results": {"notes": ["Within 1.5 eV of the Fermi level the density of states, per eV and atom and averaged over about 0.1 eV, is highest (1.04) at −1.35 eV. It stays above half of that from −2.58 to −1.02 eV, which reaches beyond those 1.5 eV. Within 1.5 eV of the Fermi level it is lowest (0.21) at +1.15 eV.", "The remaining notes are on the crystal's structure and ground state.", "Only some starts reach its moments, and DFT often gives such a metal moments that the real one lacks, so this one's may not be real."]}, "run_times": {"this_property": ["Our DFT code, r²SCAN single point with density of states (8 atoms, 9×9×9 k-mesh, 17×17×17 k-mesh for the density of states, spin-polarised): 2.0 min on 16 vCPUs (Intel Xeon)."]}}